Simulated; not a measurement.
{"material": "amorphous SiO₂/largely crystalline HfO₂ with an oxide layer of 75% Lu and 25% Gd", "family": "dipole layers between amorphous silica and largely crystalline hafnia", "design": {"dopant": "Lu", "codopant": "Gd", "share": 25}, "added_cations_1e14_per_cm2": {"Gd": 1.81, "Lu": 5.44}, "method": "Learned potentials made this structure. NEP89 quenched the two films, and PET-MAD relaxed them, and then, with every mass set to 25 u, melted the middle of the stack at 5000 K, held it at 3200 K for 4.5 ps, cooled it to 1400 K in 9 ps and then to 100 K, and relaxed it. r²SCAN in VASP at 420 eV (PAW, Γ point, dipole correction) then relaxed it for up to 12 steps, towards 0.12 eV/Å. Atoms tagged 0 stayed where the potentials put them, and those tagged 2 moved as one body. A threshold shift is the vacuum step of a blank, which is the same stack with a layer of HfO₂, less this stack's. The learned potential is poor for open 4f shells, so it melted Y in place of Gd, and only the DFT relaxation tells the two apart. There Gd is trivalent, with its 4f electrons held in the core, so their levels are left out of the gap. Our DFT code has no PAW file of Eu, Gd or Yb with 4f in the core, so VASP calculated these cells. The undoped ones are our DFT code's.", "check_against_measurements": "This method missed its check: for six elements, differences between mean shifts were 0.32 V off, where 0.25 was allowed and predicting no change gives 0.44. That supports a large change's direction, and not its size. The other quantities are unchecked. Measured with Gd alone, in other stacks: about −0.35 V from a cap of unknown dose, though +0.11 V without the gate's silicon overlayer (Caraveo-Frescas et al., Applied Physics Letters, 2012). No measured shift was compared for Lu.", "limits": "There is no silicon channel, gate metal or fixed charge, and the layer was put at the interface by hand. The potentials have no explicit long-range electrostatics. PET-MAD's energies favour large dipoles more than r²SCAN's do, so it probably exaggerates differences between layers. The slab's free faces can set its gap. The melt's height is fixed by an assumed volume for each oxide, which the added thickness mostly repeats.", "note": "This is one small glass. Its step scatters from glass to glass by 0.6 to 1.2 V, depending on the layer, so only the mean of many is a prediction. A state's shares are of its weight inside VASP's PAW spheres, and another division would give other shares.", "zero_of_the_shifts": "The blank only adds HfO₂ to HfO₂, which should shift nothing, yet its vacuum step lies 0.26 ± 0.05 V from that of the stack with no layer, for an unknown cause. So the zero of these shifts is unsure by about that much, and those from the blank were mostly more negative than the measured ones.", "threshold_shift_of_all_cells_V": {"mean": -0.373, "standard_error": 0.072, "cells": 128, "mean_from_the_stack_with_no_layer": -0.108}, "r2SCAN": {"vacuum_step_hafnia_less_silica_eV": -1.889, "slab_gap_eV": 4.065, "highest_filled_state_shares": {"O": 0.94, "Si": 0.0, "Hf": 0.02, "Lu": 0.02, "Gd": 0.01}, "lowest_empty_state_shares": {"O": 0.16, "Si": 0.0, "Hf": 0.82, "Lu": 0.0, "Gd": 0.02}, "threshold_shift_V": 1.342, "largest_force_left_eV_per_angstrom": 0.611, "dopants": {"Gd": {"effective_coordination_number": 3.92, "oxygen_bond_angstrom": 2.27, "share_of_its_oxygens_on_Si": 0.33, "share_of_its_oxygens_on_Hf": 0.78}, "Lu": {"effective_coordination_number": 5.18, "oxygen_bond_angstrom": 2.194, "share_of_its_oxygens_on_Si": 0.68, "share_of_its_oxygens_on_Hf": 0.5}}, "Si_O_Si_bridges": 38, "oxygens_on_one_Si": 20, "O_O_bonds": 0}, "structure_from_the_learned_potentials": {"cell_angstrom": [10.5, 10.5, 29.0], "elements": "O O Si Si O O O O O Si O O O Si Si Si O O Si O Si O O Si O Si O Si O O O O O O O Si Si O Si O Si Si Si O O O Si Si O Si O O O O Si O O Si O O O O O O Si O O O O O Si O Hf O O O O Hf Hf Hf O O O O O Hf O Hf O Hf O O O O Hf Hf O O Hf O O O Hf Hf Hf O O O O Hf O O Hf O O Hf Hf O O O O O O O O Hf O Hf O O O O Hf O O O Hf Hf O Hf O O Hf O O O Lu Lu O Gd O O O O Lu Lu Gd Lu Lu O O O O O", "tags": "01011100010100111110101100111011011000000010000101000001101110110101001122121222111121212111222212121112122211222112112212211112111212212221121211111111111111111111", "positions_angstrom": [[4.548, 9.423, 6.168], [9.931, 3.531, 9.186], [1.286, 8.733, 8.777], [0.702, 2.603, 9.577], [2.112, 0.039, 12.305], [0.56, 1.595, 10.859], [8.358, 1.677, 8.338], [8.595, 7.397, 7.632], [8.01, 4.345, 7.444], [4.651, 5.722, 10.061], [7.079, 8.586, 5.679], [10.157, 9.897, 12.084], [4.397, 6.359, 8.555], [4.321, 5.8, 7.059], [4.384, 7.538, 15.159], [0.912, 0.039, 11.293], [8.826, 8.585, 10.185], [6.018, 5.946, 10.858], [8.709, 7.054, 13.701], [0.946, 1.65, 8.32], [9.334, 7.33, 9.157], [2.76, 8.645, 8.09], [6.088, 1.282, 9.624], [5.963, 2.784, 14.54], [8.089, 6.135, 5.452], [7.242, 4.876, 6.099], [0.53, 2.179, 13.487], [3.66, 2.811, 9.641], [4.462, 7.076, 13.558], [6.336, 0.711, 5.196], [0.212, 10.397, 15.129], [3.468, 6.199, 11.105], [6.229, 2.314, 7.236], [4.952, 8.974, 15.551], [5.793, 3.002, 12.932], [0.662, 1.818, 6.71], [0.393, 9.435, 6.102], [3.767, 2.085, 8.17], [6.037, 2.273, 5.638], [2.039, 2.406, 6.134], [8.977, 3.139, 7.907], [6.831, 1.205, 8.236], [3.353, 0.309, 13.3], [0.237, 0.528, 5.804], [6.647, 10.227, 7.615], [4.456, 2.57, 5.497], [3.451, 2.866, 6.753], [8.645, 9.367, 11.659], [1.895, 8.942, 5.661], [3.14, 6.509, 12.686], [9.952, 2.892, 6.625], [6.951, 3.549, 5.127], [3.434, 4.455, 7.035], [9.718, 8.455, 5.509], [8.378, 7.651, 6.044], [3.741, 2.03, 11.035], [2.093, 3.417, 9.816], [3.227, 8.516, 6.516], [8.937, 5.912, 12.544], [2.876, 5.008, 13.394], [2.76, 10.19, 14.704], [3.613, 6.975, 6.188], [3.339, 1.421, 16.76], [0.414, 4.448, 11.529], [6.135, 9.835, 6.118], [9.077, 5.948, 9.971], [0.512, 7.299, 8.954], [7.796, 0.236, 11.916], [0.296, 9.447, 7.716], [5.799, 5.492, 6.492], [9.437, 4.951, 11.248], [1.358, 9.63, 10.075], [1.443, 0.163, 22.344], [5.278, 8.917, 21.864], [6.122, 7.178, 20.208], [0.074, 0.167, 23.816], [8.697, 8.154, 19.292], [9.28, 1.913, 23.444], [1.442, 7.163, 22.342], [9.28, 8.912, 23.446], [4.324, 3.55, 19.19], [6.547, 5.393, 18.093], [1.304, 7.347, 20.18], [9.688, 2.027, 15.952], [5.323, 7.166, 23.823], [8.44, 4.964, 18.904], [8.135, 0.163, 23.872], [5.304, 5.363, 19.692], [2.555, 1.913, 22.06], [1.708, 5.42, 19.455], [3.142, 1.916, 13.743], [3.612, 6.4, 19.385], [0.075, 7.166, 23.817], [8.134, 3.664, 23.871], [4.027, 8.912, 23.448], [6.691, 7.163, 22.349], [9.91, 7.374, 14.673], [0.028, 5.419, 21.859], [5.041, 0.227, 16.552], [7.803, 1.914, 22.06], [6.16, 1.334, 17.858], [9.207, 0.282, 19.102], [6.799, 5.154, 15.991], [1.442, 3.663, 22.343], [7.413, 9.575, 18.726], [8.134, 7.162, 23.873], [5.323, 0.165, 23.821], [7.804, 5.414, 22.06], [8.296, 3.794, 11.51], [10.372, 1.771, 19.807], [7.805, 8.913, 22.06], [5.323, 3.665, 23.823], [4.027, 5.413, 23.449], [10.371, 5.52, 18.703], [4.729, 10.358, 12.716], [4.028, 1.912, 23.45], [9.834, 0.16, 16.934], [8.624, 4.84, 16.909], [0.028, 8.918, 21.86], [5.277, 5.418, 21.865], [2.224, 4.469, 17.752], [0.074, 3.665, 23.815], [2.882, 3.664, 23.871], [8.04, 9.912, 16.864], [3.855, 0.984, 19.479], [2.816, 2.349, 18.5], [0.841, 1.816, 17.984], [6.692, 0.162, 22.349], [5.439, 9.265, 18.171], [1.456, 3.448, 20.128], [9.154, 3.163, 18.995], [2.883, 0.163, 23.871], [1.622, 1.517, 15.092], [0.028, 1.918, 21.858], [2.556, 8.914, 22.056], [1.093, 0.134, 20.247], [9.279, 5.413, 23.445], [6.691, 3.664, 22.349], [5.276, 1.919, 21.865], [5.651, 1.918, 19.66], [5.105, 6.33, 16.007], [2.882, 7.163, 23.87], [0.046, 8.872, 19.61], [2.555, 5.414, 22.058], [4.594, 4.117, 9.744], [7.47, 3.472, 14.727], [5.819, 1.22, 11.619], [2.026, 3.297, 12.272], [6.728, 3.785, 20.199], [9.052, 1.749, 13.824], [0.523, 9.239, 17.732], [8.187, 8.331, 12.828], [7.406, 6.298, 14.436], [5.905, 1.261, 15.033], [3.171, 4.934, 15.63], [0.028, 3.745, 16.994], [4.355, 8.528, 19.854], [1.246, 8.426, 14.606], [6.84, 4.95, 12.454], [5.142, 3.857, 15.482], [1.94, 7.54, 12.86], [2.797, 7.187, 15.569], [6.623, 0.194, 20.267], [1.589, 3.492, 15.55]]}, "structure_after_r2SCAN": {"cell_angstrom": [10.5, 10.5, 29.0], "elements": "O O Si Si O O O O O Si O O O Si Si Si O O Si O Si O O Si O Si O Si O O O O O O O Si Si O Si O Si Si Si O O O Si Si O Si O O O O Si O O Si O O O O O O Si O O O O O Si O Hf O O O O Hf Hf Hf O O O O O Hf O Hf O Hf O O O O Hf Hf O O Hf O O O Hf Hf Hf O O O O Hf O O Hf O O Hf Hf O O O O O O O O Hf O Hf O O O O Hf O O O Hf Hf O Hf O O Hf O O O Lu Lu O Gd O O O O Lu Lu Gd Lu Lu O O O O O", "tags": "01011100010100111110101100111011011000000010000101000001101110110101001122121222111121212111222212121112122211222112112212211112111212212221121211111111111111111111", "positions_angstrom": [[4.548, 9.423, 6.168], [9.919, 3.506, 9.213], [1.286, 8.733, 8.777], [0.734, 2.621, 9.563], [2.006, -0.088, 12.477], [0.65, 1.599, 10.84], [8.358, 1.677, 8.338], [8.595, 7.397, 7.632], [8.01, 4.345, 7.444], [4.698, 5.7, 10.025], [7.079, 8.586, 5.679], [10.1, 9.988, 12.003], [4.397, 6.359, 8.555], [4.321, 5.8, 7.059], [4.491, 7.566, 14.98], [0.938, 0.041, 11.307], [8.815, 8.575, 10.141], [6.083, 5.933, 10.798], [8.746, 7.144, 13.605], [0.946, 1.65, 8.32], [9.333, 7.312, 9.141], [2.76, 8.645, 8.09], [6.072, 1.302, 9.612], [5.916, 2.845, 14.368], [8.089, 6.135, 5.452], [7.242, 4.876, 6.099], [0.619, 2.292, 13.296], [3.67, 2.825, 9.61], [4.552, 7.057, 13.396], [6.336, 0.711, 5.196], [0.444, 10.434, 14.998], [3.501, 6.152, 11.043], [6.229, 2.314, 7.236], [5.183, 8.967, 15.277], [5.785, 3.102, 12.753], [0.662, 1.818, 6.71], [0.393, 9.435, 6.102], [3.767, 2.085, 8.17], [6.037, 2.273, 5.638], [2.039, 2.406, 6.134], [8.977, 3.139, 7.907], [6.831, 1.205, 8.236], [3.402, 0.283, 13.236], [0.237, 0.528, 5.804], [6.647, 10.227, 7.615], [4.456, 2.57, 5.497], [3.451, 2.866, 6.753], [8.614, 9.423, 11.572], [1.895, 8.942, 5.661], [3.182, 6.523, 12.601], [9.952, 2.892, 6.625], [6.951, 3.549, 5.127], [3.434, 4.455, 7.035], [9.718, 8.455, 5.509], [8.378, 7.651, 6.044], [3.709, 2.01, 10.985], [2.115, 3.462, 9.759], [3.227, 8.516, 6.516], [9.006, 5.992, 12.464], [2.909, 5.052, 13.343], [3.048, 10.252, 14.757], [3.613, 6.975, 6.188], [3.296, 1.582, 16.536], [0.503, 4.483, 11.485], [6.135, 9.835, 6.118], [9.093, 5.904, 9.94], [0.512, 7.299, 8.954], [7.768, 0.312, 11.778], [0.296, 9.447, 7.716], [5.799, 5.492, 6.492], [9.527, 4.98, 11.242], [1.378, 9.632, 10.084], [1.385, 0.227, 22.035], [5.22, 8.982, 21.556], [6.067, 7.215, 19.929], [0.017, 0.231, 23.508], [8.615, 8.279, 18.985], [9.222, 1.977, 23.136], [1.384, 7.227, 22.034], [9.222, 8.976, 23.138], [4.338, 3.606, 18.83], [6.577, 5.451, 17.868], [1.271, 7.438, 19.889], [9.73, 2.084, 15.61], [5.265, 7.23, 23.514], [8.443, 5.033, 18.647], [8.077, 0.227, 23.564], [5.279, 5.398, 19.416], [2.497, 1.977, 21.752], [1.669, 5.489, 19.197], [3.185, 1.91, 13.572], [3.574, 6.405, 19.104], [0.018, 7.23, 23.509], [8.077, 3.728, 23.562], [3.97, 8.976, 23.139], [6.634, 7.228, 22.04], [9.984, 7.478, 14.528], [-0.03, 5.483, 21.551], [4.895, 0.218, 16.225], [7.745, 1.978, 21.752], [6.106, 1.291, 17.553], [9.163, 0.367, 18.766], [6.808, 5.186, 15.821], [1.385, 3.728, 22.035], [7.349, 9.7, 18.355], [8.076, 7.226, 23.565], [5.266, 0.229, 23.513], [7.746, 5.478, 21.751], [8.466, 3.746, 11.692], [10.322, 1.824, 19.508], [7.748, 8.977, 21.752], [5.266, 3.729, 23.514], [3.969, 5.477, 23.14], [10.351, 5.627, 18.442], [4.679, 10.272, 12.497], [3.97, 1.976, 23.141], [9.832, 0.251, 16.621], [8.639, 4.875, 16.668], [-0.03, 8.982, 21.552], [5.219, 5.482, 21.557], [2.164, 4.549, 17.535], [0.017, 3.729, 23.507], [2.824, 3.728, 23.562], [8.072, 9.941, 16.529], [3.815, 1.064, 19.22], [2.783, 2.438, 18.268], [0.801, 1.891, 17.709], [6.634, 0.226, 22.041], [5.36, 9.329, 17.876], [1.428, 3.522, 19.865], [9.156, 3.244, 18.755], [2.825, 0.227, 23.563], [1.65, 1.614, 14.916], [-0.03, 1.982, 21.55], [2.498, 8.978, 21.748], [1.027, 0.195, 19.961], [9.221, 5.477, 23.137], [6.633, 3.728, 22.04], [5.218, 1.983, 21.556], [5.618, 1.954, 19.336], [5.142, 6.348, 15.854], [2.824, 7.227, 23.562], [-0.028, 8.947, 19.312], [2.497, 5.478, 21.75], [4.646, 4.094, 9.729], [7.425, 3.546, 14.537], [5.758, 1.24, 11.572], [2.14, 3.369, 12.196], [6.674, 3.822, 19.926], [9.048, 2.102, 13.25], [0.497, 9.288, 17.472], [8.161, 8.401, 12.75], [7.45, 6.353, 14.312], [5.791, 1.305, 14.773], [3.181, 5.013, 15.533], [0.005, 3.767, 16.722], [4.273, 8.559, 19.561], [1.329, 8.494, 14.499], [6.893, 5.02, 12.413], [5.113, 3.904, 15.325], [2.01, 7.583, 12.772], [2.898, 7.286, 15.429], [6.608, 0.269, 19.971], [1.613, 3.567, 15.348]]}, "run_times": ["melt and quench of 2 cells with the learned potential PET-MAD, 64 runs (164 atoms): 4,223 to 5,994 s each on 4 vCPUs (AMD EPYC).", "r²SCAN relaxation in VASP, 128 runs (164 atoms): 2,207 to 19,687 s each on 16 vCPUs (AMD EPYC, Intel Xeon).", "HSE06 single point in VASP, 4 runs (164 atoms): 1,446 to 2,193 s each on 16 vCPUs (AMD EPYC)."]}